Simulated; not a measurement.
{"formula": "Ti3Zn3N", "space_group": "Fd-3m", "property": "vacancy", "of": {"defect": "Ti vacancy", "charge": 0}, "method": {"name": "r²SCAN supercell, relaxed in a fixed cell", "program": "dft", "known_error": "In 25 pure metals the vacancy's energy was 0.3 eV from the measured one on average and up to 1.1 eV off; no alloy or metallic compound was checked, and of magnetic compounds only two oxides, whose O vacancies were 0.3 and 0.9 eV too high."}, "notes": ["It is in an antiferromagnetic supercell of 56 atoms that repeats every 8.1 Å.", "In the compound the chemical potential of Ti is at most its element's, and wherever it is lower, the vacancy costs less by as much."], "caution": "The crystal's structure or ground state is in some doubt; see the notes after the results.", "structure": {"origin_choice": 2, "cell": {"a": 11.4}, "sites": [["Ti", "48f", 0.4445, 0.125, 0.125], ["Zn", "16c", 0, 0, 0], ["Zn", "32e", 0.2089, 0.2089, 0.2089], ["N", "16d", 0.5, 0.5, 0.5]], "relaxed_in": "r²SCAN", "starting_structure": "a calculated one from the Materials Project"}, "values": {"formation_energy_with_its_atom_put_in_its_element_eV": 3.11, "the_same_with_no_atom_moved_eV": 3.44, "element_as": "ω-Ti (space group P6/mmm, lower in r²SCAN than its usual form)", "change_of_net_moment_muB": 5.4}, "ground_state": {"method": "r²SCAN", "program": "dft", "energy_above_hull_meV_per_atom": 0, "magnetic_order": "antiferromagnetic", "kind_of_order_is_decided_in_this_method": false}, "notes_on_the_results": {"notes": ["A magnetic order or a slight distortion makes its Ti atoms unlike, and this is the cheapest that was calculated.", "Relaxing moves the nearest atoms: 2 N by 0.11 Å outwards on average.", "A learned potential (PET-OMat) gave DFT its first guesses, and found no other low minimum by pushing the atoms around this vacancy. Also relaxed: another Ti, 0.06 eV higher (its largest move is N's 0.09 Å).", "The remaining notes are on the crystal's structure and ground state.", "The magnetic order is undecided, since the lowest states are too close to rank with confidence. DFT often gives a metal weak moments that the real one lacks, so this one's may not be real."]}, "run_times": {"this_property": ["The learned potential PET-OMat, relaxations of a supercell with a vacancy (55 atoms, 2 defect positions): 31 s on 16 vCPUs (AMD EPYC).", "r²SCAN relaxation in a fixed cell, 3 runs (25 k-points, spin-polarised): from 2.9 min (56 atoms, 4 steps) to 7.5 min (55 atoms, 5 steps) on 16 vCPUs (AMD EPYC), summing to 14 min.", "r²SCAN single point, 5 runs (spin-polarised): from 90 s (55 atoms, 25 k-points) to 8.6 min (55 atoms, 196 k-points) on 16 vCPUs (AMD EPYC), summing to 21 min.", "r²SCAN single point (28 atoms, 50 k-points, spin-polarised): 77 s on 4 vCPUs (AMD EPYC).", "Together these used 9.4 vCPU-hours.", "Its runs, timed or not, include those on the perfect crystal, but not any shared ones behind its element's energy."]}}